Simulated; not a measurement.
{"film": "amorphous In–Ga–Zn oxide (In:Ga:Zn = 10:1:1)", "defect": "one or two trapped holes", "series": "Trapped holes in amorphous In–Ga–Zn oxide (In:Ga:Zn = 10:1:1), from site to site", "method": "Plane-wave PAW DFT in our DFT code, at the one k-point (¼, ¼, ¼) and at the film's own fixed lattice. r²SCAN found the structures, with the middle of a smooth cutoff at 330 eV in the searches and then at 540 eV. HSE06, DD-PBE0 and HISS are single points at those structures, at 510 eV. DD-PBE0 has 1/ε∞ = 0.25 of exact exchange, by the film's calculated ε∞, and HISS is a double range-separated hybrid. An even number of electrons was relaxed without spin, and then tested for a lower magnetic state in r²SCAN, but not in the hybrids. \"HSE06, relaxed\" is no single point, but has each structure converged again in HSE06. At each charge DFT relaxed starting structures about the site. Where a first round of those gave a form of the wanted sort, with an even number of electrons, a learned potential proposed more. The lowest form of that sort was taken, which needn't be the lowest in the cell. Where hops were searched, it then settled, step by step, into any lower minimum that it reaches with its charge kept, either over less than 0.2 eV or, if that minimum is no hop away, by a way no higher than its lowest hop. The film wasn't annealed about it. No atom comes or goes, and charge 0 is the perfect film. At +2 two O are bonded, as a peroxide. The first starts lay within about 3.5 Å of the chosen O, and were followed wherever they relaxed to. At +1 one hole is trapped, within 4.2 Å of the chosen O, and may lie on other atoms. A single hole counts as trapped if two atoms have at least 0.45 of its spin in r²SCAN, by Hirshfeld's moments. r²SCAN tends to spread a hole, and to distort the film too little about it. It may find none where a hybrid would, and the hybrids' single points may bind one too weakly. That, or a missed form, would make the correlation energy U too low. So a hole was also relaxed in HSE06 directly, with the metals pushed back from one O near the defect, and the spin set there. It began from r²SCAN's lowest minimum, or from the form with no hole, and r²SCAN's starts may include its result. In \"HSE06, relaxed\", levels and comparisons between sites take the lower of the two forms, unless that hole went over 4.2 Å away. Where it's over 0.1 eV the lower, those comparisons leave out the other methods' values that involve this charge, as a film's means always do. They leave out those values in every method where HSE06's hole didn't stay at the defect, and r²SCAN's lies over 0.2 eV above one that spread or went elsewhere. A formation energy has the Fermi level at the same method's conduction edge and has Kumagai and Oba's correction for a charge's images. A level (q/q′) is the Fermi level at which those charges' lowest forms tie. Unless they say otherwise, levels are counted from the same method's conduction edge in the perfect cell, with its atoms at rest, so a positive one is in the band. The valence edge is that cell's highest filled level, and a level under it means that the holes would rather be in the band. Two charges' forms may lie at different places, and what is calculated from both then includes the energy of that move. The edges are from a 2×2×2 mesh through Γ. Electrons that spread over more than a quarter of the atoms are the band's, and give no value. Atoms' charges and spins, lengths and harmonic wavenumbers are r²SCAN's, the last with all but the defect's own atoms held. A free energy adds the ideal gases, those atoms' modes and an O₂'s spin states, less the chosen O's three modes for each O of the film that those atoms include or replace, and no other change in the film's vibrations or edges. To see whether the glass itself had relaxed, each of r²SCAN's forms was undone and relaxed, which can miss a gain. A form one hop away wasn't, and may include one. It's the end of a hop that was recorded, and others may end lower. In, Ga and Zn count as bonded to O, F or N within 2.65, 2.35 and 2.5 Å, and to Cl within 0.35 more. Two anions are bonded within 2.1 Å, or 2.3 with Cl. A metal's count of O leaves out an added O₂. Its bond to O is broken or made if it passes that length by 0.15 Å on both sides. Coordinates are in Å from the middle of the defect's anions, or from the O that has most of a lone hole, as are a form's distances to the chosen site and to other forms. The film's change leaves out any atom that is added or taken out, with its bonds.", "film's_making": "The film is modelled by 7 cubic, periodic and stoichiometric cells of 177 atoms, with no surface and no hydrogen of their own. A learned potential cooled each from a melt, at 30 K/ps from 1,900 to 700 K, at no pressure. Most compositions were cooled more slowly, but those like this one then tend to crystallise. 1 more of this film's cells was dropped for beginning to crystallise. r²SCAN relaxed the cells to zero pressure, though a cube keeps a shear stress of about 1 GPa, and aged them: it put a vacancy (neutral, and +2) or a proton at each O, or a hydride beside each metal atom, relaxed, undid that and relaxed again, and kept any form that was over 0.04 eV lower with no O–O or metal–metal bond. A wider search can still find lower ones. A sputtered or ALD film isn't made so, and its structure may differ.", "known_errors": "At 30 sites of ten such defects in three compositions, r²SCAN's search was repeated with up to twice the starts and other random shakes. Of their 55 forms, 51 kept their energy within 0.05 eV. The other four differed by 0.3 to 0.5 eV (20 to 35% of r²SCAN's mean gap), two each way, so a search can miss a lower form. In cells four times as large, relaxed again in r²SCAN at the lower cutoff and with no new search, 55 formation energies moved by 0.13 eV, and 39 levels by 0.12 (root mean squares; both about 9% of that gap). Those of charged added O, of two holes and of two trapped electrons moved by up to 0.5. One lone hole spread further there. At the same structures, 16 r²SCAN levels differed in VASP by 0.04 eV, and 47 formation energies by 0.08 (root mean squares; 3 and 6% of that gap). From each method's conduction edge, 27 two-electron levels of added O, and of N, F or Cl in an O's place, lay on average 0.60 eV higher in r²SCAN than in the RPA with G₀W₀'s edge, and 0.42 higher in HSE06 (20 and 14% of G₀W₀'s gap). DD-PBE0's and HISS's differed from the RPA's by 2 and 4% of it (root mean squares).", "lab_check": "No energy or level of this defect in an amorphous film was compared with a measurement, so those and their trends with composition are unchecked. We found no sound measured energy of a peroxide of In, Ga or Zn. In crystals, the enthalpies of making Li₂O₂, SrO₂ and BaO₂ from their metals' oxides and O₂ were compared with measured ones, at 298 K and with r²SCAN's harmonic modes. HSE06's were too high by 0.29 eV for each added O (a root mean square; 49% of their size), which misses our bar of 0.2 eV, DD-PBE0's by 49%, HISS's by 41% and r²SCAN's by 27%. HSE06's changes between metals were off by 17% of the measured changes, within our bar of 50%. In crystalline β-Ga₂O₃ a spin resonance is put down to a hole that traps itself on one O, though that is disputed. r²SCAN's search found none there, which is a miss. HSE06's direct relaxation was added after that, and so doesn't count, but traps one, with its level 0.14 eV (3% of the gap) over the valence edge. HSE06's gap of amorphous InGaZnO₄ is 21% under measured ones, and DD-PBE0's and HISS's are 8 to 9% over.", "cell": {"atoms": "In60 Ga6 Zn6 O105", "side_Å": 13.24, "film's_density_g/cm³": 6.57}, "site": "cell 3, site 102, an O that was chosen for having the largest share of its cell's highest filled level in r²SCAN", "that_O_in_the_perfect_film": {"its_metals_(and_how_many_O_each_has)": "Ga at 1.90 Å (5 O), Zn at 2.07 Å (5 O), In at 2.20 Å (6 O), In at 2.27 Å (7 O)", "Bader_charge_e": -1.31, "electron's_potential_energy_over_the_mean_at_O_eV": 0.45, "atoms_within_3.5_Å_of_it_xyz": "O 0.00 0.00 0.00; Ga -0.75 1.58 0.74; Zn 1.47 -0.96 1.11; In 1.12 -0.29 -1.88; In -1.32 -1.85 0.03; O -0.14 -1.80 1.91; O -1.18 2.25 -0.98; O 2.35 -1.32 -0.58; O -0.13 -2.13 -1.91; O -2.26 0.73 1.63; O -2.83 -0.57 -0.85; O 0.78 2.43 1.60; O 1.96 1.74 -1.66; O 2.74 0.07 2.16"}, "cell's_gap_eV": {"r²SCAN": 0.88, "HSE06": 1.93, "DD-PBE0": 2.62, "HISS": 2.84, "HSE06, relaxed": 2.02}, "calculated_static_permittivity_in_the_correction": 14.6, "charges": [{"charge": "+2", "starting_structures": "48", "it_is": "a peroxide ion", "bonds": ["O–O at 1.509 Å"], "its_anions": [{"atom": "O", "its_metals_(and_how_many_O_each_has)": "In at 2.27 Å (6 O), In at 2.35 Å (6 O), In at 2.40 Å (5 O)", "Bader_charge_e": -0.72}, {"atom": "O", "its_metals_(and_how_many_O_each_has)": "Ga at 1.98 Å (5 O), Zn at 2.16 Å (5 O), In at 2.46 Å (6 O)", "Bader_charge_e": -0.73}], "from_the_chosen_site_Å": 1.28, "film's_change": {"furthest_move": "O by 1.13 Å", "move_over_0.5_Å": "2 O", "bonds_broken": "1 In–O and 2 Zn–O", "bonds_made": "1 In–O"}, "atoms_within_3.5_Å_xyz": "O 0.45 0.43 -0.43; O -0.45 -0.43 0.43; In 0.33 -1.49 -1.64; Ga -1.60 0.89 1.35; Zn 0.77 -1.87 1.48; O -2.08 1.51 -0.37; O 1.58 -2.22 -0.22; In -0.75 1.66 -2.04; In 1.16 2.40 0.72; O -0.08 1.67 2.27; O -0.72 -0.29 -3.03; O 1.88 -0.75 2.60; O 0.37 3.14 -1.08; O -0.94 -2.57 2.15; O -1.01 -3.08 -1.31", "its_own_atoms'_wavenumbers_cm⁻¹": [825, 495, 357, 339, 272, 222], "formation_energy_eV": {"r²SCAN": 1.65, "HSE06": 1.86, "DD-PBE0": 2.47, "HISS": 2.7, "HSE06, relaxed": 1.96}, "of_which_the_images'_correction_in_r²SCAN_eV": 0.32}, {"charge": "+1", "starting_structures": "11", "atoms_with_at_least_0.1_of_the_hole's_spin": [{"atom": "O", "its_metals_(and_how_many_O_each_has)": "Ga at 1.96 Å (5 O), Zn at 2.05 Å (5 O), In at 2.30 Å (6 O), In at 2.38 Å (7 O)", "Bader_charge_e": -1.08, "spin": 0.39}, {"atom": "O", "its_metals_(and_how_many_O_each_has)": "Zn at 1.95 Å (5 O), In at 2.19 Å (6 O), In at 2.19 Å (6 O), In at 2.22 Å (7 O)", "Bader_charge_e": -1.2, "spin": 0.16, "from_the_first_Å": 2.51}, {"atom": "O", "its_metals_(and_how_many_O_each_has)": "Ga at 1.88 Å (5 O), In at 2.08 Å (5 O), In at 2.13 Å (6 O)", "Bader_charge_e": -1.24, "spin": 0.14, "from_the_first_Å": 2.51}, {"atom": "Zn", "Bader_charge_e": 1.4, "spin": 0.1, "from_the_first_Å": 2.05}], "from_the_chosen_site_Å": 0.1, "film's_change": {"furthest_move": "O by 0.34 Å"}, "atoms_within_3.5_Å_xyz": "O 0.00 0.00 0.00; Ga -0.82 1.62 0.73; Zn 1.45 -1.04 1.01; In 1.09 -0.28 -2.01; In -1.42 -1.90 -0.05; O -0.19 -1.74 1.79; O -1.14 1.95 -1.09; O 2.36 -1.17 -0.65; O -0.19 -2.11 -1.93; O -2.32 0.75 1.57; O 0.72 2.44 1.56; O -2.90 -0.59 -0.90; O 1.91 1.75 -1.75; O 2.66 0.08 2.09", "formation_energy_eV": {"r²SCAN": 0.88, "HSE06": 1.42, "DD-PBE0": 1.73, "HISS": 2.01, "HSE06, relaxed": 1.36}, "of_which_the_images'_correction_in_r²SCAN_eV": 0.09, "the_hole_as_it_relaxed_in_HSE06_directly,_with_that_method's_lengths_and_spins": {"atoms_with_at_least_0.1_of_the_hole's_spin": [{"atom": "O", "its_metals_(and_how_many_O_each_has)": "Ga at 1.95 Å (5 O), Zn at 2.29 Å (5 O), In at 2.35 Å (6 O), In at 2.36 Å (7 O)", "spin": 0.64}, {"atom": "O", "its_metals_(and_how_many_O_each_has)": "Ga at 1.88 Å (5 O), In at 2.07 Å (5 O), In at 2.12 Å (6 O)", "spin": 0.19, "from_the_first_Å": 2.35}, {"atom": "O", "its_metals_(and_how_many_O_each_has)": "Zn at 1.95 Å (5 O), In at 2.19 Å (7 O), In at 2.20 Å (6 O), In at 2.22 Å (6 O)", "spin": 0.11, "from_the_first_Å": 2.5}], "from_the_chosen_site_Å": 0.07, "from_the_other_charges'_forms_Å": {"+2": 1.3}, "film's_change": {"furthest_move": "O by 0.39 Å"}, "formation_energy_eV": {"HSE06, relaxed": 1.36}}}], "between_the_charges'_forms_in_r²SCAN_Å": {"+2 and +1": 1.3}, "levels_from_the_conduction_edge_eV": {"(+2/0)": {"r²SCAN": -0.83, "HSE06": -0.93, "DD-PBE0": -1.23, "HISS": -1.35, "HSE06, relaxed": -0.98}, "(+2/+1)": {"r²SCAN": -0.78, "HSE06": -0.44, "DD-PBE0": -0.73, "HISS": -0.69, "HSE06, relaxed": -0.6}, "(+1/0)": {"r²SCAN": -0.88, "HSE06": -1.42, "DD-PBE0": -1.73, "HISS": -2.01, "HSE06, relaxed": -1.36}}, "those_levels_over_the_valence_edge_eV": {"(+2/0)": {"r²SCAN": 0.06, "HSE06": 1.01, "DD-PBE0": 1.39, "HISS": 1.49, "HSE06, relaxed": 1.04}, "(+2/+1)": {"r²SCAN": 0.11, "HSE06": 1.49, "DD-PBE0": 1.89, "HISS": 2.15, "HSE06, relaxed": 1.42}, "(+1/0)": {"r²SCAN": 0.01, "HSE06": 0.52, "DD-PBE0": 0.89, "HISS": 0.83, "HSE06, relaxed": 0.66}}, "correlation_energy_U,_the_second_electron's_level_less_the_first's_eV": {"r²SCAN": -0.1, "HSE06": -0.98, "DD-PBE0": -1.0, "HISS": -1.33, "HSE06, relaxed": -0.76}, "note_on_the_runs": "A run of rough relaxations has up to four, with the time of all and the steps of the longest.", "run_times": ["rough r²SCAN relaxations of a search, in our DFT code, 26 runs (177 atoms): 173 to 1,609 s each on 4 vCPUs (AMD EPYC, Intel Xeon).", "relaxations with a learned potential, and not DFT (177 atoms): 8 s on one shared H100.", "r²SCAN relaxation and single point, in our DFT code, 3 runs (177 atoms): 276 to 499 s each on 8 vCPUs (AMD EPYC, Intel Xeon).", "single points in HSE06, DD-PBE0, HISS, with the search for lower states, in our DFT code, 2 runs (177 atoms): 53 to 104 s each on one H100.", "HSE06 relaxation and single point, in our DFT code, 3 runs (177 atoms): 60 to 70 s each on one H100.", "r²SCAN force constants by finite differences, in our DFT code, 2 runs (177 atoms): 436 to 648 s each on 8 vCPUs (Intel Xeon).", "rough r²SCAN relaxations of a search, in our DFT code (177 atoms): 65 s on 8 vCPUs (AMD EPYC).", "single points in HSE06, DD-PBE0, HISS, with the search for lower states, in our DFT code (177 atoms): 40 s on one H200.", "HSE06 relaxation and single point, in our DFT code (177 atoms): 21 s on one H200.", "single points in r²SCAN, HSE06, DD-PBE0, HISS, with the search for lower states, in our DFT code (177 atoms): 129 s on one H200.", "single points in HSE06, with the search for lower states, in our DFT code (177 atoms): 39 s on one H200."]}